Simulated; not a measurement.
{"formula": "TaVSi", "space_group": "P4/nmm", "property": "plasma frequency and Fermi velocity", "method": {"name": "r²SCAN", "program": "The DFT code and BoltzTraP2 26.3.1", "known_error": "In our tests on 28 metals, its plasma frequencies missed the measured ones by 13% in the median and were mostly too high, most of all in the magnets Fe and FeSn, at 1.7 and 2.6 times the measured."}, "notes": ["BoltzTraP2 interpolated the bands from 224 irreducible k-points. The sums over the Fermi surface are at 300 K, without spin–orbit coupling. The plasma frequency is Drude's, unscreened. All electrons are taken to have one mean free path λ, which isn't calculated. Correlations that make electrons heavier are left out."], "caution": "The crystal's structure or ground state is in some doubt; see the notes after the results.", "structure": {"origin_choice": 2, "cell": {"a": 3.534, "c": 6.97}, "sites": [["Ta", "2c", 0.25, 0.25, 0.3625], ["V", "2a", 0.75, 0.25, 0], ["Si", "2c", 0.25, 0.25, 0.7433]], "relaxed_in": "r²SCAN", "starting_structure": "a calculated one from the Open Quantum Materials Database"}, "values": {"plasma_frequency_eV": 4.18, "rms_fermi_velocity_1e5_m_per_s": 4.48, "resistivity_times_mean_free_path_1e-16_ohm_m2": 13.3, "lowest_plasma_frequency_eV": 4.05, "highest_plasma_frequency_eV": 4.44, "resistivity_times_mean_free_path_along_best_axis_1e-16_ohm_m2": 12.0, "resistivity_times_mean_free_path_along_worst_axis_1e-16_ohm_m2": 14.1}, "ground_state": {"method": "r²SCAN", "program": "dft", "energy_above_hull_meV_per_atom": 52, "magnetic_order": "none"}, "notes_on_the_results": {"notes": ["The plasma frequency is 4.05 eV in the ab plane and 4.44 along c, with a root mean square of 4.18. On their own k-mesh, these sums have 0.48 states per eV and atom at the Fermi level.", "The resistivity times λ is 14.1 × 10⁻¹⁶ Ω m² in the ab plane and 12.0 along c, with a harmonic mean of 13.3.", "The remaining notes are on the crystal's structure and ground state.", "The crystal lies 52 meV per atom above another structure of this formula, one from Alexandria in space group Pnma."]}, "run_times": {"this_property": ["r²SCAN single point with band energies, 3 runs (6 atoms, 486 k-points): from 9 s (bands at 93 k-points) to 20 s (bands at 320 k-points) on 4 vCPUs (AMD EPYC), summing to 42 s.", "BoltzTraP2, band interpolation and Boltzmann transport, 2 runs (6 atoms, 4 bands): 5 s (93 irreducible k-points) and 6 s (224 irreducible k-points) on 4 vCPUs (Intel Xeon).", "Together these used 3.5 vCPU-minutes."]}}